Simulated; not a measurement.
{"formula": "MgFeGe2O6", "space_group": "C2/c", "property": "magnetic ground state among collinear orders", "method": {"name": "r²SCAN+U (U = 2.5 eV on Fe)", "program": "dft", "known_error": "On oxides and halides with a U in our tests, it told rightly whether a magnet has a net moment or is an antiferromagnet in 158 of 184, missed measured ordered moments by 0.3 μB on average, and gave an order to 10 of 11 that really have none. Its competing phases and elements may have used one too. Put on one zero, their energies agreed within 0.13 meV per atom in nine of ten, but about one magnetic run in fifty ended in another state."}, "notes": ["The moments are spins alone, and a site's is that within a sphere whose radius is about 0.4 of its atom's shortest bond.", "A label such as O2 counts that element's sites, in the structure's order.", "In our tests on oxides, the gap in r²SCAN with a U missed measured ones by 0.5 eV on average, and was about as often too wide as too narrow."], "caution": "Some of these results are doubtful; see the notes after them.", "structure": {"cell": {"a": 9.671, "b": 9.041, "c": 5.174, "beta": 99.8}, "sites": [["Mg", "4e", 0, 0.2294, 0.25], ["Fe", "4e", 0, 0.5913, 0.25], ["Ge", "8f", 0.198, 0.0941, 0.7886], ["O", "8f", 0.1147, 0.2391, 0.6151], ["O", "8f", 0.1194, 0.405, 0.141], ["O", "8f", 0.1395, 0.0696, 0.0997]], "relaxed_in": "r²SCAN+U (U = 2.5 eV on Fe)", "starting_structure": "a calculated one from the Materials Project"}, "values": {"magnetic_order": "antiferromagnetic", "kind_of_order_is_decided_in_this_method": true, "net_moment_μB_per_formula_unit": 0.0, "site_moments_μB": {"Fe": [3.46, -3.46], "O2": [0.05, -0.05]}, "list_of_orders": [{"order": "the ground state's order (spins opposed in none of the Fe–Fe pairs at 3.07 Å, all at 5.84 Å and all at 6.62 Å)", "energy_meV_per_magnetic_atom": -2.1}, {"order": "spins opposed in none of the Fe–Fe pairs at 3.07 Å, half at 5.84 Å and half at 6.62 Å", "energy_meV_per_magnetic_atom": -1.1}, {"order": "parallel spins", "energy_meV_per_magnetic_atom": 0}, {"order": "spins opposed in half of the Fe–Fe pairs at 3.07 Å, all at 5.84 Å and half at 6.62 Å", "energy_meV_per_magnetic_atom": 2.7}, {"order": "spins opposed in all of the Fe–Fe pairs at 3.07 Å, all at 5.84 Å and none at 6.62 Å", "energy_meV_per_magnetic_atom": 7.0}]}, "ground_state": {"method": "r²SCAN+U", "program": "dft", "energy_above_hull_meV_per_atom": 9}, "notes_on_the_results": {"notes": ["By their coarse meshes of k-points, the list's energies can be several meV off.", "Spins are parallel out to 5.17 Å, and opposed in all of the Fe–Fe pairs at 5.84 Å and in all at 6.52 Å. The spins form alternating (100) layers, 4.8 Å apart.", "This is the lowest state found from 11 collinear starts. The list's distances and energies, per Fe, are from rougher runs with fewer k-points, on the structure relaxed from parallel spins. With the full k-points, and relaxed only where that promised a gain, this state lies 2.1 meV per Fe below parallel spins. Relaxing this order promised next to no gain, so its structure is the one to which the parallel start relaxed. The list leaves out further states, from +3.6 up.", "The electrons with a U may settle in several states, and this is the lowest that a search found in this cell."]}}